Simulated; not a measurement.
{"formula": "Ru2ZnSi", "space_group": "Fm-3m", "property": "optical response and colour of a metal", "method": {"name": "r²SCAN", "program": "dft", "known_error": "In our tests on 21 metals, its reflectance near 633 nm missed the measured one by 4 percentage points in the median, but by 19 to 28 in copper, TiN and AuAl₂, and in an earlier test by 38 in VN."}, "notes": ["The spectrum is that of independent particles, without local fields or spin–orbit coupling. The free electrons' damping isn't calculated, but taken as 0.1 eV. The transitions between bands are smeared by 0.1 eV, and their lifetimes, which would smooth peaks and dips, are left out.", "A reflectance is a flat surface's at normal incidence, and the colour is that of its mirror reflection in daylight. They and ε are means over polarisations. The film is free-standing and has that mean ε, and the sunlight is AM1.5G. The sphere is far smaller than the wavelength, and a value for a range is a mean over photon energy. The dip is the lowest clear local minimum from 390 to 750 nm, and its place is only rough.", "The lowest plasmon is taken as the first energy at which ε₁ rises through zero with an ε₂ under 2, or under 5 if that zero is sharp. The strongest peak of energy loss can lie far higher."], "structure": {"cell": {"a": 5.882}, "sites": [["Ru", "8c", 0.25, 0.25, 0.25], ["Zn", "4a", 0, 0, 0], ["Si", "4b", 0.5, 0.5, 0.5]], "relaxed_in": "r²SCAN", "starting_structure": "a calculated one from the Alexandria database"}, "values": {"unscreened_plasma_energy_of_free_electrons_eV": 6.99, "lowest_plasmon_eV": 2.04, "interband_onset_eV": null, "width_of_clear_window_above_plasmon_eV": 0.0, "reflectance_percent": {"450 nm": 42, "550 nm": 30, "633 nm": 43, "650 nm": 54}, "permittivity_at_633_nm": {"ε1": -2.1, "ε2": 4.0}, "dip_in_reflectance": {"wavelength_nm": 580, "reflectance_percent": 25}, "interband_ε2": {"0.5 eV": 56, "0.75 eV": 29, "1 eV": 15, "1.25 eV": 6.4, "1.5 eV": 3.4, "2 eV": 3.6, "3 eV": 16, "5 eV": 8.2}, "plasmonic_quality_−ε1/ε2_at_633_nm": 0.53, "colour_CIELAB": {"L*": 63, "a*": 9, "b*": -13, "C*": 16}, "sunlight_absorbed_by_an_opaque_piece_percent": 33, "daylight_through_a_10_nm_film_percent": 52, "absorption_of_a_small_sphere_in_water_um2_per_um3": {"400 to 700 nm": 21, "700 to 1350 nm": 4.0}, "mean_interband_ε2_from_800_to_2500_nm": 21}, "ground_state": {"method": "r²SCAN", "program": "dft", "energy_above_hull_meV_per_atom": 39, "magnetic_order": "none"}, "notes_on_the_results": {"notes": ["With the transitions between bands, the lowest plasmon lies at 2.04 eV, where the mean ε₁ rises through zero and ε₂, with the free electrons' part, is 4.4. With such a loss a zero counts only if its width is under a fifth of its energy, and this one's width is 0.35 eV.", "Up to 8 eV, the mean ε₂ of the transitions between bands has local peaks of 16 at 3.0 eV and 9.8 at 6.8 eV. It is already over 1 at 0.3 eV, the lowest energy that is looked at, so no onset is given. It is over 1 at the plasmon, so no clear window, in which it would stay under 1, opens there.", "Between 0.5 and 5 eV, a small sphere of it in water absorbs with its most prominent peak at 1.91 eV, where its cross-section for each volume is 52 μm² per μm³ and ε is −3.4 + 3.9i. The sphere's plasmon needs ε₁ near −3.5 and a small ε₂."]}, "run_times": {"this_property": ["r²SCAN single point with independent-particle optics (4 atoms, 11×11×11 k-mesh, 52 bands, k·p interpolation between the k-points): 10 s on 4 vCPUs (AMD EPYC)."]}}